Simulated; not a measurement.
{"formula": "Ir2Te3", "space_group": "Pbcn", "property": "relaxed structure and formation energy", "method": {"name": "r²SCAN", "program": "our DFT code", "known_error": "On compounds other than oxides and halides in our tests, it missed measured formation enthalpies by 0.06 eV per atom and volumes by 1.6% on average. Its competing phases and elements may have used any of our builds. Put on one zero, their energies agreed within 0.13 meV per atom in nine of ten, but about one magnetic run in fifty ended in another state."}, "notes": ["A learned potential took the relaxation's first steps, and DFT finished it. No distortion of lower symmetry was looked for, except any that an order of spins or orbitals brings, so the crystal may be unstable against one.", "The values with spin–orbit coupling rest on a further run, with no atom moved. All the others leave it out. In our tests on six compounds, our DFT code and VASP differed by 0.01 eV per atom on average in the coupling's effect on the formation energy.", "The hull is built from a list of measured and predicted phases of these elements, in the same method. Most of those were relaxed by a learned potential and then loosely by DFT, which in a few left the potential's cell as it was.", "In our tests the cohesive energies of 22 transition metals missed by 0.4 eV per atom on average, and a compound carries its elements' errors in proportion.", "A label such as Te1 counts that element's sites, in the structure's order.", "The formation energy is relative to fcc Ir and trigonal Te."], "caution": "Some of these results are doubtful; see the notes after them.", "values": {"formation_energy_eV_per_atom": -0.263, "energy_above_hull_meV_per_atom": 48, "cohesive_energy_eV_per_atom": 4.47, "band_gap_eV": 0.0, "states_at_fermi_level_per_eV_per_atom": 0.07, "unenhanced_sommerfeld_coefficient_mJ_per_K2_per_mol_of_atoms": 0.16, "density_g_per_cm3": 11.33, "volume_Å3_per_atom": 22.49, "magnetic_order": "none", "formation_energy_with_spin_orbit_eV_per_atom": -0.237, "band_gap_with_spin_orbit_eV": 0.0, "states_at_fermi_level_with_spin_orbit_per_eV_per_atom": 0.1, "dimensions_of_bonding": 3, "is_polar": false, "nearest_neighbours_Å": {"Ir–Te": 2.62}, "neighbours": {"Ir": "6 Te at 2.62 to 2.71 Å [IrTe₆ octahedron, angles 78 to 109°]", "Te1": "4 Ir (2 at 2.62 and 2 at 2.71 Å)", "Te2": "4 Ir at 2.64 to 2.71 Å"}, "shortest_distances_of_other_pairs_Å": {"Ir–Ir": 3.67}, "lowest_mixture_of_other_formulas": [{"formula": "IrTe2", "space_group": "Pnma", "share_of_atoms": 0.9, "formation_energy_eV_per_atom": -0.346, "structure_is_from": "the Materials Project"}, {"formula": "Ir", "share_of_atoms": 0.1}], "energy_above_that_mixture_meV_per_atom": 48}, "structure": {"cell": {"a": 9.589, "b": 6.791, "c": 6.907}, "sites": [["Ir", "8d", 0.1084, 0.2485, 0.0308], ["Te", "4c", 0, 0.5424, 0.25], ["Te", "8d", 0.1501, 0.1104, 0.3939]], "relaxed_in": "r²SCAN", "before_relaxation": {"source": "a guess, made by putting other elements into another crystal's structure, and relaxing or resizing it with learned potentials", "space_group": "Pbcn", "cell": {"a": 9.61, "b": 6.808, "c": 6.925}, "sites": [["Ir", "8d", 0.1081, 0.2489, 0.0294], ["Te", "4c", 0, 0.541, 0.25], ["Te", "8d", 0.1497, 0.1106, 0.3919]]}}, "notes_on_the_results": {"notes": ["The states at the Fermi level are averaged over about 0.1 eV. Its bands overlap so little that this average may be what gives it most of them, so they and the Sommerfeld coefficient are only rough.", "Through its 6 Te, Ir shares a face with 1 Ir, edges with 2 Ir, and corners with 11 Ir (Ir–Te–Ir 109 to 131°).", "The IrTe₂ in the mixture lies 37 meV per atom below a measured form, which is in space group P-3m1 (COD 9009106).", "Another structure of this formula, one built by analogy with a form of Ir₂S₃, in space group R-3c, lies 7 meV per atom above the crystal.", "The relaxed crystal is itself among the listed phases, one built by analogy with a form of Ir₂S₃.", "No lower state came from starting with parallel spins.", "It has no gap, as the valence and conduction bands overlap, by at least 0.08 eV.", "With spin–orbit coupling it has no gap, as the valence and conduction bands overlap by at least 0.02 eV. Without it there is none, as they overlap by at least 0.08 eV. The two overlaps come from different k-points, so a change in them needn't all be the coupling's.", "Its bands, in r²SCAN, touch or overlap only slightly, and that functional can close a real gap."]}, "run_times": {"relaxation_and_ground_state": ["The learned potential PET-MAD, first guess at the structure, which DFT may not use (20 atoms): 10 s on 4 vCPUs (Intel Xeon).", "Our DFT code, r²SCAN single point, 2 runs (20 atoms): 49 s (72 k-points, light settings) and 66 s (24 k-points, spin-polarised) on 4 vCPUs (Intel Xeon).", "Our DFT code, r²SCAN single point, 4 runs (20 atoms): from 7 s (72 k-points, spin-polarised, light settings) to 28 s (128 k-points) on 16 vCPUs, summing to 51 s.", "Our DFT code, r²SCAN relaxation (20 atoms, 36 k-points, 6 steps): 8 s on 16 vCPUs (AMD EPYC).", "Our DFT code, r²SCAN single point with band energies, 3 runs (20 atoms, 96 k-points): from 18 s (bands at 116 k-points) to 21 s (bands at 25 k-points) on 16 vCPUs, summing to 59 s.", "Our DFT code, r²SCAN single point with density of states (20 atoms, 54 k-points, 432-point k-mesh for the density of states): 58 s on 16 vCPUs (Intel Xeon).", "Our DFT code, r²SCAN+SOC single point with density of states (20 atoms, 54 k-points, 432-point k-mesh for the density of states): 27 min on 16 vCPUs (Intel Xeon).", "Our DFT code, r²SCAN+SOC single point with band energies (20 atoms, 54 k-points, bands at 15 k-points): 53 s on 16 vCPUs (Intel Xeon).", "Together these used 8.3 vCPU-hours."]}}